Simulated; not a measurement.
{"formula": "LaBO3", "space_group": "P2_1/m", "property": "point defect", "of": {"defect": "interstitial La"}, "method": {"name": "r²SCAN supercell at one k-point, searched from several starting structures in PBEsol, corrected for its size, and set against HSE06's band edges", "program": "VASP 6.6.1, with our DFT code for the band edges and the permittivity, and pydefect 0.10.1 for the correction"}, "notes": ["Charges from +3 to −3 were calculated, in a supercell of 60 atoms whose images lie 10.0 Å apart. There, at one mean-value k-point, away from Γ, VASP relaxed 15 defect structures with PBEsol, and then, with r²SCAN, the best at each charge that the defect held. A relaxation stops, often at its first step in the second functional, once it is predicted to gain under 4 meV more in the first or 8 meV in the second, and that gain is counted. One that runs out of steps may have up to 50 meV left. The size correction (after Kumagai and Oba) uses a static permittivity of 11.9 to 17.5 by axis.", "Each charge's spin was chosen at a k-point that splits degenerate levels, and in PBEsol unless another came close there, so a higher one may be the true one. Only its likeliest places were calculated, so a lower one may have been missed. Only the nearest neighbours are listed, so longer bonds may be left out.", "The remaining notes are on the crystal's structure and ground state.", "A real form can lie above another if it is made at high pressure or temperature. DFT can also misrank two forms, as r²SCAN puts rutile above anatase, and hcp Co above bcc.", "The gap in r²SCAN is typically 20 to 30% too narrow, by our tests."], "caution": "Some of these results are doubtful; see the notes after them.", "structure": {"cell": {"a": 4.188, "b": 5.09, "c": 6.339, "beta": 107.87}, "sites": [["La", "2e", 0.12, 0.25, 0.2756], ["B", "2e", 0.4974, 0.25, 0.753], ["O", "2e", 0.8264, 0.25, 0.8836], ["O", "4f", 0.3421, 0.0173, 0.6721]], "relaxed_in": "r²SCAN", "starting_structure": "a measured one from the Crystallography Open Database"}, "values": {"stable_charges": null, "transition_levels": null, "formation_energy_with_fermi_level_at_valence_band_top_eV": null, "formation_energy_with_fermi_level_in_mid_gap_eV": null}, "ground_state": {"method": "r²SCAN", "program": "our DFT code", "energy_above_hull_meV_per_atom": 16, "magnetic_order": "none"}, "notes_on_the_results": {"notes": ["The band edges are HSE06's, by our DFT code, 6.3 eV apart. Aligned by the mean electrostatic potential, HSE06's valence-band top lies 0.76 eV below r²SCAN's, and its conduction-band bottom 0.71 eV above r²SCAN's, whose gap is 4.78 eV with the supercell's settings. Unless it is said below, a deep level stays put while those edges move, so its depth changes by that edge's shift.", "The defect's levels aren't settled, since at a charge of +3 a run didn't finish or didn't settle, and at a charge of −2 and −3 the whole cell rearranged. Started from the same rearrangement, the perfect supercell gains nothing that matters in PBEsol, so the rearrangement is the defect's own, and reaches too far for this cell.", "The study goes on without counting those runs of the defect, so none of the numbers below is settled. That leaves no calculated state at a charge of −2 and −3, though one there may be stable. It may lie far lower, so any formation energy below may be far too high, and any charge beyond those that were calculated is a guess. As the Fermi level rises through the gap, the defect's charge goes from +3 to +2, then +1, then 0, then −1. (+3/+2) lies 3.59 eV above the valence-band top and 2.67 eV below the conduction-band bottom. (+2/+1) lies 4.01 eV above the valence-band top and 2.24 eV below the conduction-band bottom. (+1/0) lies 4.63 eV above the valence-band top and 1.62 eV below the conduction-band bottom. (0/−1) lies 5.38 eV above the valence-band top and 0.87 eV below the conduction-band bottom.", "At a charge of +3, it has 8 O at 2.27 to 2.62 Å and 1 B at 2.39 Å. At a charge of +2, with one unpaired electron and 63% of the atoms' spin on one La and one B, it has 2 B at 2.28 to 2.94 Å, 8 O at 2.33 to 2.60 Å and 1 La at 2.94 Å. At a charge of +1, it has 1 B at 2.19 Å, 7 O at 2.45 to 2.66 Å and 1 La at 2.96 Å. At a charge of 0, with one unpaired electron and 74% of the atoms' spin on two La, it has 8 O at 2.37 to 2.65 Å and 1 B at 2.51 Å, and 2 O atoms have moved 0.7 to 0.8 Å off their sites. At a charge of −1, it has 2 B at 2.21 to 2.62 Å, 6 O at 2.52 to 2.67 Å and 1 La at 2.99 Å, and 2 O atoms have moved 0.7 to 0.8 Å off their sites.", "Formation energy, not settled: 4.58 eV with the Fermi level in mid-gap (−4.80 eV at the valence-band top and 6.56 eV at the conduction-band bottom), under the conditions of growth that favour the defect most, with a chemical potential, counted from the element at 0 K, of −2.29 eV for La, in equilibrium with solid La₂₆O₂₇(BO₃)₈ from the Materials Project and solid LaB₆ from the Materials Project. Under the conditions that favour it least, it costs 6.08 eV more. Where the energy is below zero, the defect would form until it had moved the Fermi level.", "At a charge of +2 the defect can capture a hole from the valence-band top, which frees 3.59 eV. Its luminescence isn't settled, since its levels aren't, so these numbers are only for information. The atoms then move, by 4.0 amu^½ Å in mass-weighted distance, and give 0.92 eV to phonons, so the emission peaks at 2.66 eV. Of that relaxation, 0.39 eV is the correction for the cell's size, mostly for the ions' polarisation beyond it. The motion and its forces are only those within the cell. By the forces that set off that motion, the phonons' mean energy is 72 meV, and so the Huang–Rhys factor is 13. That makes the band 0.61 eV wide at half its height in the cold, and 0.65 eV at 300 K. The two states' parabolas cross 1.9 eV up, which is the classical barrier to capture without light. Any error in HSE06's gap passes into these energies.", "At a charge of +3 and −3 at least one starting structure didn't settle, or rearranged the whole cell, and is left out. Where La has a partly filled d or f shell, its levels are less sure, since r²SCAN misplaces such a shell. Much of the conduction-band bottom lies on La, whose 4f levels r²SCAN misplaces, so the defect's levels are less sure than usual.", "These further numbers aren't settled. States at a charge of −2 and −3 aren't counted, since the whole cell rearranged. If they are counted, then by r²SCAN's own states, at +3, +2, +1, 0, −1, −2 and −3, (0/−2) lies 0.96 eV below the conduction-band bottom, and (−2/−3) lies 0.23 eV below the conduction-band bottom.", "The remaining notes are on the crystal's structure and ground state.", "The crystal lies 16 meV per atom above another structure of this formula, a measured one (COD 2208746) in space group Pnma."], "on_the_method": {"known_error": "This sort of defect wasn't checked systematically, but donors' levels deeper than 0.1 eV were 0.4 eV from measured ones on average, and anion vacancies' 0.6 eV; formation energies were 0.5 eV off for Schottky and Frenkel pairs, nearly all in halides, and a like calculation of neutral oxygen vacancies was 0.8 eV off."}}, "run_times": {"this_property": ["Our DFT code, r²SCAN single point (10 atoms, 72 k-points): 7 s on 4 vCPUs (AMD EPYC).", "Our DFT code, HSE06 single point with band energies (10 atoms, 40 k-points, bands at 3 k-points): 35 s on 16 vCPUs (AMD EPYC).", "Our DFT code, r²SCAN single point with band energies (10 atoms, 144 k-points, bands at 4 k-points): 9 s on 4 vCPUs (AMD EPYC).", "Our DFT code, r²SCAN DFPT Γ-point phonons, permittivity and Born charges with their ground state (10 atoms, 72 k-points, further k-points of its own for the field's response): 13 s on 16 vCPUs (AMD EPYC).", "pydefect, finite-size charge corrections, 22 runs: 2 to 3 s each on 4 vCPUs (AMD EPYC), summing to 54 s.", "Its runs, timed or not, include those on the perfect crystal, and any on an element, but not those behind its hull of competing phases."]}}